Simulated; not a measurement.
{"formula": "BeS", "space_group": "F-43m", "property": "spin–orbit splittings at the band edges", "method": {"name": "r²SCAN with spin–orbit coupling", "program": "dft", "known_error": "In our tests on 11 semiconductors with no atom heavier than tellurium, r²SCAN's split-off energies were typically 5% under the measured ones (in Carrier and Wei, arXiv:cond-mat/0403409), while its gaps are usually too narrow, and its spin splittings have had only one test against measurement (Sakano et al., arXiv:1205.3005)."}, "notes": ["The bands, and so the gap, were made self-consistent with spin–orbit coupling, with no atom moved.", "The remaining notes are on the crystal's structure and ground state.", "The gap in r²SCAN is typically 20 to 30% too narrow, by our tests."], "structure": {"cell": {"a": 4.869}, "sites": [["Be", "4a", 0, 0, 0], ["S", "4c", 0.25, 0.25, 0.25]], "relaxed_in": "r²SCAN", "starting_structure": "a measured one from the Crystallography Open Database"}, "values": {"r²SCAN_gap_without_the_coupling_eV": 3.59, "r²SCAN_gap_with_the_coupling_eV": 3.56, "valence_top_at": "Γ", "conduction_bottom_at": "X", "valence_split_off_energy_eV": 0.093, "valence_spin_splitting_meV": 0, "conduction_spin_splitting_meV": 0, "conduction_spin_splitting_coefficient_α_eV_Å": "under 0.05"}, "measured": ["Measured: band gap 5.5 eV."], "ground_state": {"method": "r²SCAN", "program": "dft", "energy_above_hull_meV_per_atom": 0, "magnetic_order": "none"}, "notes_on_the_results": {"notes": ["Without the coupling, the valence edge at Γ is a threefold level. With it, the edge there is fourfold, counting spins, and a twofold level lies 93 meV lower, which is the split-off energy.", "Without the coupling, the conduction edge isn't a threefold level that lies clear of the other bands, so it gets no split-off energy.", "Spins at the valence edge: the band's two branches lie within 1 meV of each other. At Γ the level is fourfold, or nearly, so no one Rashba coefficient describes it.", "Spins at the conduction edge: the band's two branches lie within 1 meV of each other. Near X they have no splitting that is linear in k, or one with a coefficient under 0.05 eV Å."]}, "run_times": {"this_property": ["r²SCAN+SOC single point with band energies (2 atoms, 7×7×7 k-mesh, with a search for the band edges): 6 s on 4 vCPUs (Intel Xeon)."]}}